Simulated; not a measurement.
{"formula": "Cu2HgSiSe4", "space_group": "Pmn2_1", "property": "large polarons", "method": {"name": "r²SCAN, by Fröhlich's model and Feynman's solution of it, from the band masses, the Born charges and the vibrations at Γ", "program": "dft", "known_error": "In our tests on six simple semiconductors and halides, the electrons' coupling lay within 20% of the value that follows from measurements in five (listed by Devreese, arXiv:cond-mat/0004497) and was half of it in CuCl (whose measured phonon we took from memory), and holes, edges of d or f bands and compounds of Pb, Bi or Po weren't tested."}, "notes": ["Spin–orbit coupling is left out. Where the edge is made of the p, d or f levels of Hg or Se, it can change a mass severalfold, and the other values change with the mass.", "Masses are in electron masses, at the polar phonons' energy from each band edge, and α is the Fröhlich coupling. The model leaves out short-range forces, which can trap a carrier whatever its α.", "The remaining notes are on the crystal's structure and ground state.", "The ground state's two gaps alone don't show whether spin–orbit coupling has inverted the bands.", "r²SCAN puts Cu's and Ag's filled d levels too high, so such a compound's gap is typically 0.6 to 1.1 eV too narrow, and can close."], "caution": "Some of these results are doubtful; see the notes after them.", "values": {"electron_frohlich_coupling": null, "electron_polaron_binding_meV": null, "electron_polaron_mass_m_e": null, "hole_frohlich_coupling": null, "hole_polaron_binding_meV": null, "hole_polaron_mass_m_e": null, "mean_longitudinal_polar_phonon_meV": null}, "structure": {"cell": {"a": 8.034, "b": 6.809, "c": 6.589}, "sites": [["Cu", "4b", 0.2519, 0.1736, 0], ["Hg", "2a", 0, 0.6493, 0.0021], ["Si", "2a", 0, 0.3213, 0.4941], ["Se", "2a", 0, 0.2885, 0.8426], ["Se", "2a", 0, 0.6492, 0.4067], ["Se", "4b", 0.2267, 0.1575, 0.3642]], "relaxed_in": "r²SCAN", "starting_structure": "a calculated one from the Materials Project"}, "ground_state": {"method": "r²SCAN", "program": "dft", "energy_above_hull_meV_per_atom": 0, "magnetic_order": "none"}, "notes_on_the_results": {"notes": ["A polar vibration is so soft that the coupling depends on small errors in the forces. The lowest polar one lies at 32 cm⁻¹, and its kinetic energy is 51% Hg, 25% Se and 24% Cu.", "ε∞ is 10.51 and ε₀ is 15.3, and 1/ε∞ − 1/ε₀, as a mean over directions, is 0.0291. The longitudinal polar modes that screen most lie between 4 and 49 meV. One mean stands for them only roughly. Of all this, only ε∞ counts as a value.", "Electrons, at Γ: the conductivity mass is 0.073, and α uses ⟨√m⟩² = 0.074. Summed over the polar modes, α is 0.26, and with a mean phonon of 15 meV the length √(ħ/2mω) is 58.4 Å. The polaron is bound by 3.9 meV, and its mass is 0.077. None of these numbers for the electrons counts as a value, since they rest on that soft vibration.", "Holes, at Γ: the conductivity mass is 0.34, and α uses ⟨√m⟩² = 0.54. Summed over the polar modes, α is 0.62, and with a mean phonon of 16 meV the length √(ħ/2mω) is 20.8 Å. The polaron is bound by 10.2 meV, and its mass is 0.45. With the band's anisotropy, the coupling is taken to add to the polaron's mass as α = 1.54 would in a round band. By direction and band, the masses run from about 0.080 to 1.8 or more, so one mass stands for them only roughly. Another valley, 0.07 eV further from the gap, is left out. None of these numbers for the holes counts as a value, since they rest on that soft vibration.", "With so narrow a calculated gap, ε∞ and a light band's mass can be far off, and the polarons' values with them."]}, "run_times": {"this_property": ["r²SCAN DFPT Γ-point phonons, permittivity and Born charges with their ground state (16 atoms, 120 k-points, 2,352-point k-mesh for the field's response in a reduced basis): 31 min on 32 vCPUs (AMD EPYC).", "r²SCAN DFPT permittivity and Born charges with their ground state (16 atoms, 420 k-points, 3,584-point k-mesh for the field's response in a reduced basis): 50 min on 32 vCPUs (AMD EPYC).", "r²SCAN single point with band energies (16 atoms, 72 k-points, bands at 56 k-points): 51 s on 16 vCPUs (Intel Xeon).", "r²SCAN single point with band energies, 3 runs (16 atoms, 72 k-points, bands at 4 k-points): 68 to 72 s each on 4 vCPUs (AMD EPYC), summing to 3.5 min.", "Together these used 44 vCPU-hours."]}}